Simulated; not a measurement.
{"fragment": "cyclo[CH(O)CHCHCHCH]", "formula": "C5H5O", "face": "Co(0001)", "about": "Part of a network of reactions for the thermal atomic layer deposition of Co on itself. The slab was cut from the crystal at rev-vdW-DF2's lattice (a = 2.478, c = 4.003 Å), and is 6.0 Å thick, with its lowest 50% of atoms held. It's a magnet in rev-vdW-DF2, with up to 1.7 μB on an atom, and the learned potentials that proposed its structures take no spin. In rev-vdW-DF2's tests of this slab with Cl, CO and an adatom, a finer k-mesh than the energies' moved an energy of adsorption by up to 0.02 eV (1.2%), a wider cell (where the site was the same) by 0.01 eV (0.7%), and more held layers by 0.02 eV (0.9%), where the percentages are of those energies' mean size. r²SCAN+rVV10 makes the clean slab a stronger magnet than rev-vdW-DF2 does (1.80 μB an atom against 1.67), and can stand apart on it: counted from CH₄ and H₂, it puts a C atom 0.67 eV higher, against at most 0.13 on the pure metals without spin.", "method": "Plane-wave PAW DFT. rev-vdW-DF2 made the structures and vibrations, from starts that learned potentials proposed, and r²SCAN+rVV10, optB88-vdW and RPBE are single points on those structures. optB88-vdW is close kin to rev-vdW-DF2, so their agreement shows little, and RPBE has no dispersion, so it binds large fragments too weakly. A star marks what is adsorbed. Each fragment is alone in its cell on a clean face, where a film that grows is crowded and rough. Energies are electronic, with no zero-point energy unless they say so. The slab is Co64, with its lowest 32 atoms held, in a cell of 0.85 nm² by 22.5 Å, with a dipole correction. Its k-mesh is 2×2 shifted for structures and 3×3 shifted for energies, which are extrapolated from a Gaussian smearing of 0.2 eV. Each energy had a search for lower electronic states. rev-vdW-DF2's also tested for a magnet, and the other methods have spin only where it found one. Free molecules and solids were relaxed in rev-vdW-DF2 too, in cells and meshes of their own, and each method has one cutoff for them and the slab. Atoms count as bonded within 1.22 times the sum of their covalent radii plus 0.1 Å, and hollows of different stacking aren't told apart. Wavenumbers are with the slab held still, so by the reduced mass the stretch of a bond to one of its atoms is too low, by up to about half where that atom is much the lighter.", "search": "The learned potential PET-MAD relaxed 112 starts, which were made by docking it at random sites. It then tried 96 changes to the lowest. Another learned potential relaxed 144 more starts. DFT relaxed 5 of the proposed structures.", "known_errors": ["Against 9 binding energies of H, O and small molecules on Ru, Rh and Ir, derived from measurements, the mean absolute error was 0.33 eV (29% of the mean size) in rev-vdW-DF2, 0.49 (43%) in r²SCAN+rVV10, 0.33 (29%) in optB88-vdW and 0.29 (25%) in RPBE. In rev-vdW-DF2, all of them were too strong. RPBE's error is mostly that of NH₃ and two alkanes, which it binds too weakly or not at all. In rev-vdW-DF2, 7 differences between them of over 0.2 eV (0.61 on average) were 25% off, and 100% had the right sign. So rev-vdW-DF2 missed our pass mark (0.2 eV and 25%, with differences under 50% off and 85% right in sign). Trends between faces are barely tested. No measured case had a halogen, a precursor or a large ligand, or was on Mo or a compound.", "A random 75 early fragments were searched again, about three times as hard and from another seed. In rev-vdW-DF2 that found a state over 0.1 eV lower (3% of a mean formation energy) in 6 of them, by at most 0.8 eV. The larger ones among them had had about 50 to 65 starts on PET-MAD, where later ones have 112."], "first_starts_that_became_something_else_on_PET-MAD": {"CHCHCHCHCO* + H*": 23, "cyclo[C(O)CHCHCHCH]* + H*": 7, "cyclo[CCH(O)CHCHCH]* + H*": 4, "[C]1[C][CH]2[O][CH]2[CH]1* + 2 H*": 3, "others": 6}, "formation_energy_eV": {"reaction": "H2O(g) + 5 CH4(g) → cyclo[CH(O)CHCHCHCH]* + 8.5 H2(g)", "rev-vdW-DF2": 5.05, "r²SCAN+rVV10": 5.37, "optB88-vdW": 5.13, "RPBE": 7.5, "range": "2.45 eV, 43% of their mean size (0.32 eV without RPBE)", "signs": "agree"}, "in_rev-vdW-DF2": {"bonded": "O to 3 Co; C to 1 Co (×5)", "bonds_to_the_slab_Å": {"O1–Co(s)": [2.02, 2.03, 2.1], "C2–Co(s)": [2.3], "C4–Co(s)": [2.17], "C6–Co(s)": [2.03], "C8–Co(s)": [2.03], "C10–Co(s)": [2.17]}, "own_bonds_Å": {"O1–C2": 1.45, "C2–C4": 1.55, "C4–C6": 1.46, "C6–C8": 1.47, "C2–C10": 1.55, "C8–C10": 1.46}, "bader_charge_e": -1.11, "bader_charges_e": {"O1": -1.05, "C2": 0.44, "C4": -0.24, "C6": -0.13, "C8": -0.13, "C10": -0.24}, "work_function_eV": {"clean": 5.21, "with_it": 4.16}, "d_band_centre_of_the_bonded_atoms_when_clean_eV": -1.39, "moment_of_the_cell_μB": {"clean": 106.89, "with_it": 106.07}, "largest_move_of_a_slab_atom_Å": 0.15, "wavenumbers_cm-1": "107 113 180 264 281 315 401 447 536 549 659 686 746 759 816 876 893 898 952 955 1012 1021 1123 1200 1223 1233 1279 1311 2839 2964 2970 3070 3081", "poses_and_their_eV_above_it_on_the_structures_mesh": [["O to 3 Co; C to 1 Co (×5)", 0.0], ["O to 3 Co; C to 2 Co; C to 1 Co (×3)", 0.02], ["O to 3 Co; C to 1 Co (×3); C to 2 Co", 0.02], ["O to 3 Co; C to 1 Co (×3); C to 2 Co", 0.05]], "structure_Å": "O1 0.00 0.00 1.44; C2 0.00 1.27 2.14; H3 0.00 1.01 3.22; C4 1.21 2.19 1.85; H5 2.18 1.88 2.29; C6 0.74 3.55 2.08; H7 1.32 4.30 2.61; C8 -0.73 3.55 2.07; H9 -1.30 4.31 2.61; C10 -1.20 2.19 1.86; H11 -2.17 1.89 2.29; Co(s) -1.29 -0.79 0.08; Co(s) 0.00 1.37 -0.15; Co(s) 1.28 -0.79 0.09; Co(s) 1.26 3.49 0.11; Co(s) -1.27 3.49 0.12"}, "run_times": ["a search for a fragment's poses with the learned potential PET-MAD (75 atoms): 680 s on 16 vCPUs (Intel Xeon).", "relaxations with a learned potential, and not DFT (75 atoms): 18 s on one shared H100.", "rev-vdW-DF2 relaxation of a slab, 6 runs (64 to 75 atoms): 82 to 332 s each on 16 vCPUs (AMD EPYC, Intel Xeon).", "rev-vdW-DF2 single point on a slab, with a search for lower electronic states, 4 runs (64 to 75 atoms): 138 to 294 s each on 16 vCPUs (AMD EPYC, Intel Xeon).", "r²SCAN+rVV10 single point on a slab, with a search for lower electronic states, 2 runs (64 to 75 atoms): 241 to 931 s each on 16 vCPUs (AMD EPYC, Intel Xeon).", "optB88-vdW single point on a slab, with a search for lower electronic states, 2 runs (64 to 75 atoms): 215 to 277 s each on 16 vCPUs (AMD EPYC, Intel Xeon).", "RPBE single point on a slab, with a search for lower electronic states, 2 runs (64 to 75 atoms): 124 to 393 s each on 16 vCPUs (AMD EPYC, Intel Xeon).", "rev-vdW-DF2 force constants of an adsorbate by finite differences in the DFT code, 2 runs (75 atoms): 658 to 760 s each on 16 vCPUs (AMD EPYC)."]}